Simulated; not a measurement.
{"material": "amorphous SiO₂/largely crystalline HfO₂ with an oxide layer of 75% Al and 25% V", "family": "dipole layers between amorphous silica and largely crystalline hafnia", "design": {"dopant": "V", "codopant": "Al", "share": 75}, "added_cations_1e14_per_cm2": {"Al": 5.44, "V": 1.81}, "method": "Learned potentials made this structure. NEP89 quenched the two films, and PET-MAD relaxed them, and then, with every mass set to 25 u, melted the middle of the stack at 5000 K, held it at 3200 K for 4.5 ps, cooled it to 1400 K in 9 ps and then to 100 K, and relaxed it. r²SCAN at 500 eV (PAW, Γ point, dipole correction) then relaxed it for up to 12 steps, towards 0.12 eV/Å. Atoms tagged 0 stayed where the potentials put them, and those tagged 2 moved as one body. The undoped stacks' and crystalline oxides' values were calculated beforehand in the DFT code, with the same PAW files. A threshold shift is the vacuum step of a blank, which is the same stack with a layer of HfO₂, less this stack's.", "check_against_measurements": "This method missed its check: for six elements, differences between mean shifts were 0.32 V off, where 0.25 was allowed and predicting no change gives 0.44. That supports a large change's direction, and not its size. The other quantities are unchecked. Measured with Al alone, in other stacks: +40 mV for each 10¹⁴/cm² (Suarez-Segovia et al., IEEE Electron Device Letters), and +0.12 V for 0.56 nm of its oxide (Zheng et al., IEEE Transactions on Electron Devices, 2022). No measured shift was compared for V.", "limits": "There is no silicon channel, gate metal or fixed charge, and the layer was put at the interface by hand. The potentials have no explicit long-range electrostatics. PET-MAD's energies favour large dipoles more than r²SCAN's do, so it probably exaggerates differences between layers. The slab's free faces can set its gap. The melt's height is fixed by an assumed volume for each oxide, which the added thickness mostly repeats.", "note": "This is one small glass. Its step scatters from glass to glass by 0.6 to 1.2 V, depending on the layer, so only the mean of many is a prediction. A state's shares are as the DFT code divides it among the atoms, and another division would give other shares.", "zero_of_the_shifts": "The blank only adds HfO₂ to HfO₂, which should shift nothing, yet its vacuum step lies 0.26 ± 0.05 V from that of the stack with no layer, for an unknown cause. So the zero of these shifts is unsure by about that much, and those from the blank were mostly more negative than the measured ones.", "threshold_shift_of_all_cells_V": {"mean": 0.284, "standard_error": 0.077, "cells": 127, "mean_from_the_stack_with_no_layer": 0.555}, "r2SCAN": {"vacuum_step_hafnia_less_silica_eV": -2.639, "slab_gap_eV": 1.536, "highest_filled_state_shares": {"O": 0.97, "Si": 0.03, "Hf": 0.0, "Al": 0.0, "V": 0.0}, "lowest_empty_state_shares": {"O": 0.23, "Si": 0.0, "Hf": 0.02, "Al": 0.01, "V": 0.74}, "threshold_shift_V": 1.723, "largest_force_left_eV_per_angstrom": 0.092, "dopants": {"Al": {"effective_coordination_number": 4.35, "oxygen_bond_angstrom": 1.806, "share_of_its_oxygens_on_Si": 0.14, "share_of_its_oxygens_on_Hf": 0.71}, "V": {"effective_coordination_number": 4.54, "oxygen_bond_angstrom": 1.788, "share_of_its_oxygens_on_Si": 0.1, "share_of_its_oxygens_on_Hf": 0.7}}, "Si_O_Si_bridges": 43, "oxygens_on_one_Si": 10, "O_O_bonds": 0}, "structure_from_the_learned_potentials": {"cell_angstrom": [10.5, 10.5, 29.0], "elements": "O O O O O O O O O O Si O O Si O Si O Si Si Si O O Si O Si Si O O O O O O O O O Si Si Si Si O O O O Si Si Si Si O O O O O O Si O Si Si Si O Si Si O O O Si O O O O O O O O O Hf O O Hf O O O O Hf Hf O Hf Hf O O O O O O O Hf Hf Hf O O O Hf O O O O Hf O O O O O Hf Hf O O O O Hf O O O Hf Hf O O Hf Hf O O O Hf O Hf O O Hf Hf O Hf O Hf O O O Al O Al O O O Al O O V O O O Al V O O O Al O Al O", "tags": "1111110101100110011011001100011111101000000011001010110101000101010000002122121222221111211211111221122111122212122222112121221122222111112122111111111111111111111111", "positions_angstrom": [[1.849, 4.448, 11.847], [3.257, 6.186, 13.183], [9.604, 10.286, 10.974], [1.471, 0.386, 9.862], [9.822, 4.374, 11.142], [6.727, 5.326, 15.4], [4.453, 9.65, 6.925], [7.982, 9.543, 15.236], [8.537, 1.467, 6.476], [9.199, 6.798, 11.064], [2.606, 5.898, 11.752], [7.376, 3.233, 5.164], [0.946, 4.693, 7.165], [3.117, 1.581, 12.776], [5.831, 0.229, 10.802], [6.876, 3.673, 9.087], [5.668, 2.308, 6.688], [5.807, 0.345, 12.433], [1.674, 1.921, 10.341], [7.638, 4.477, 6.204], [7.521, 4.756, 10.106], [6.985, 2.124, 9.54], [7.037, 1.801, 5.949], [3.736, 7.984, 8.984], [3.303, 3.164, 15.439], [10.468, 10.304, 9.645], [4.227, 7.091, 6.577], [0.634, 2.072, 6.757], [2.06, 8.692, 7.059], [1.36, 6.916, 11.435], [6.534, 7.113, 13.497], [3.764, 5.982, 10.585], [4.66, 1.3, 13.002], [0.533, 2.227, 11.452], [0.192, 3.424, 13.742], [10.15, 5.696, 7.189], [10.404, 7.036, 12.165], [1.544, 3.213, 7.495], [5.978, 0.838, 9.336], [6.539, 0.26, 5.572], [0.088, 8.867, 8.891], [5.784, 6.479, 8.554], [7.687, 3.846, 7.702], [4.573, 2.698, 7.814], [6.385, 8.184, 12.339], [4.788, 6.999, 9.793], [0.469, 8.68, 7.309], [9.09, 5.178, 6.064], [5.804, 7.622, 10.908], [5.279, 3.87, 8.729], [7.797, 9.0, 12.182], [10.352, 9.984, 6.533], [3.041, 2.03, 11.21], [9.24, 9.68, 12.411], [9.738, 0.863, 8.664], [0.42, 3.698, 12.125], [5.798, 6.813, 6.947], [9.017, 5.423, 10.213], [4.536, 1.378, 8.77], [9.944, 0.983, 7.063], [3.575, 8.362, 7.395], [10.291, 8.518, 12.781], [6.461, 5.6, 6.118], [2.827, 2.671, 13.972], [6.073, 9.755, 6.788], [2.039, 0.459, 13.185], [9.519, 5.755, 8.682], [6.605, 8.215, 6.636], [3.15, 3.108, 7.154], [6.627, 10.364, 8.204], [1.504, 2.949, 9.082], [10.481, 7.232, 6.792], [4.625, 1.303, 22.019], [2.764, 7.808, 20.183], [1.122, 8.024, 23.409], [1.12, 9.278, 21.826], [7.867, 3.085, 15.158], [6.371, 5.439, 22.308], [4.254, 5.287, 18.267], [1.125, 6.552, 22.021], [6.371, 4.065, 23.779], [8.118, 9.28, 21.826], [9.872, 5.441, 22.309], [4.624, 2.772, 23.41], [8.131, 9.884, 18.055], [2.996, 1.282, 18.394], [0.436, 5.092, 15.017], [9.966, 5.072, 20.26], [8.122, 6.555, 22.019], [7.953, 2.1, 19.025], [2.926, 10.41, 20.139], [1.125, 4.027, 21.829], [9.983, 7.893, 19.498], [6.377, 10.329, 20.145], [4.368, 3.975, 19.727], [1.099, 9.228, 19.655], [7.948, 0.966, 14.934], [2.874, 1.625, 23.836], [2.872, 4.066, 23.787], [8.274, 5.991, 18.598], [8.284, 4.143, 19.542], [9.867, 1.626, 23.836], [2.874, 6.876, 23.837], [4.894, 2.262, 18.869], [9.762, 1.325, 16.24], [8.247, 8.862, 19.822], [1.553, 6.888, 15.398], [6.372, 9.316, 23.784], [8.123, 1.308, 22.01], [4.622, 6.554, 22.017], [4.506, 6.882, 15.682], [9.87, 0.19, 22.31], [9.763, 1.291, 18.275], [6.371, 6.874, 23.836], [9.872, 6.876, 23.835], [4.628, 9.279, 21.824], [4.619, 4.027, 21.828], [2.872, 0.19, 22.309], [6.5, 7.814, 19.62], [6.311, 4.959, 20.094], [1.121, 1.303, 22.026], [4.661, 9.072, 19.709], [4.624, 8.024, 23.408], [9.815, 10.435, 20.116], [2.872, 9.317, 23.778], [8.122, 2.774, 23.405], [6.374, 0.977, 18.33], [4.57, 10.361, 18.154], [8.122, 4.032, 21.823], [6.377, 1.623, 23.833], [8.121, 8.024, 23.41], [9.87, 4.068, 23.78], [6.374, 0.187, 22.308], [2.492, 2.958, 19.441], [6.805, 4.146, 17.711], [6.188, 6.295, 18.225], [0.746, 0.837, 14.639], [2.713, 2.074, 16.52], [1.122, 2.776, 23.413], [1.124, 0.378, 18.356], [2.873, 5.438, 22.313], [9.867, 9.317, 23.781], [4.378, 7.575, 18.364], [9.613, 0.34, 13.57], [6.125, 6.977, 15.15], [10.311, 3.061, 18.953], [1.072, 4.188, 19.786], [1.139, 9.776, 15.605], [7.108, 0.953, 13.146], [1.828, 8.176, 17.971], [9.967, 6.381, 18.034], [5.379, 9.346, 12.878], [2.508, 4.611, 15.5], [6.606, 3.792, 15.98], [9.834, 7.858, 16.887], [6.618, 1.261, 16.449], [9.965, 5.192, 16.642], [1.011, 8.243, 16.353], [2.833, 6.694, 18.855], [4.889, 3.373, 15.615], [2.787, 5.278, 20.249], [1.233, 5.787, 18.518], [8.272, 8.681, 16.65], [10.269, 6.026, 13.418], [3.147, 6.269, 14.895], [6.92, 7.528, 16.717]]}, "structure_after_r2SCAN": {"cell_angstrom": [10.5, 10.5, 29.0], "elements": "O O O O O O O O O O Si O O Si O Si O Si Si Si O O Si O Si Si O O O O O O O O O Si Si Si Si O O O O Si Si Si Si O O O O O O Si O Si Si Si O Si Si O O O Si O O O O O O O O O Hf O O Hf O O O O Hf Hf O Hf Hf O O O O O O O Hf Hf Hf O O O Hf O O O O Hf O O O O O Hf Hf O O O O Hf O O O Hf Hf O O Hf Hf O O O Hf O Hf O O Hf Hf O Hf O Hf O O O Al O Al O O O Al O O V O O O Al V O O O Al O Al O", "tags": "1111110101100110011011001100011111101000000011001010110101000101010000002122121222221111211211111221122111122212122222112121221122222111112122111111111111111111111111", "positions_angstrom": [[1.86, 4.388, 11.823], [3.294, 6.121, 13.114], [9.695, 10.269, 10.951], [1.52, 0.358, 9.755], [9.854, 4.322, 11.053], [6.405, 5.107, 15.126], [4.453, 9.65, 6.925], [7.86, 9.545, 14.942], [8.537, 1.467, 6.476], [9.17, 6.764, 11.044], [2.599, 5.845, 11.698], [7.376, 3.233, 5.164], [0.946, 4.693, 7.165], [3.085, 1.355, 12.625], [5.756, 0.17, 10.766], [6.876, 3.673, 9.087], [5.668, 2.308, 6.688], [5.8, 0.306, 12.38], [1.713, 1.873, 10.268], [7.638, 4.477, 6.204], [7.511, 4.747, 10.117], [6.976, 2.123, 9.563], [7.037, 1.801, 5.949], [3.736, 7.984, 8.984], [3.105, 2.984, 15.221], [10.503, 10.303, 9.602], [4.227, 7.091, 6.577], [0.634, 2.072, 6.757], [2.06, 8.692, 7.059], [1.329, 6.848, 11.446], [6.607, 7.007, 13.292], [3.742, 5.95, 10.53], [4.608, 1.173, 13.015], [0.592, 2.152, 11.41], [0.104, 3.355, 13.641], [10.15, 5.696, 7.189], [10.362, 6.984, 12.143], [1.544, 3.213, 7.495], [5.978, 0.838, 9.336], [6.539, 0.26, 5.572], [0.088, 8.867, 8.891], [5.784, 6.479, 8.554], [7.687, 3.846, 7.702], [4.573, 2.698, 7.814], [6.442, 8.169, 12.224], [4.768, 6.982, 9.76], [0.469, 8.68, 7.309], [9.09, 5.178, 6.064], [5.776, 7.647, 10.842], [5.279, 3.87, 8.729], [7.83, 9.003, 12.046], [10.352, 9.984, 6.533], [3.094, 1.928, 11.116], [9.276, 9.648, 12.348], [9.738, 0.863, 8.664], [0.425, 3.63, 12.041], [5.798, 6.813, 6.947], [9.01, 5.395, 10.186], [4.536, 1.378, 8.77], [9.944, 0.983, 7.063], [3.575, 8.362, 7.395], [10.264, 8.457, 12.788], [6.461, 5.6, 6.118], [2.58, 2.413, 13.796], [6.073, 9.755, 6.788], [2.033, 0.191, 12.975], [9.519, 5.755, 8.682], [6.605, 8.215, 6.636], [3.15, 3.108, 7.154], [6.627, 10.364, 8.204], [1.504, 2.949, 9.082], [10.481, 7.232, 6.792], [4.376, 1.102, 21.649], [2.558, 7.62, 19.886], [0.874, 7.823, 23.039], [0.871, 9.076, 21.456], [7.807, 3.072, 14.898], [6.122, 5.238, 21.939], [3.97, 5.153, 17.932], [0.876, 6.351, 21.651], [6.122, 3.863, 23.409], [7.87, 9.078, 21.456], [9.623, 5.24, 21.939], [4.375, 2.571, 23.041], [7.887, 9.725, 17.725], [2.776, 1.098, 18.102], [0.258, 4.977, 14.921], [9.728, 4.97, 19.852], [7.873, 6.354, 21.649], [7.708, 1.977, 18.739], [2.706, 10.238, 19.79], [0.876, 3.825, 21.459], [9.761, 7.719, 19.17], [6.151, 10.156, 19.795], [4.159, 3.815, 19.361], [0.856, 9.065, 19.322], [8.001, 0.966, 14.698], [2.625, 1.423, 23.466], [2.623, 3.864, 23.417], [7.964, 5.975, 18.317], [8.008, 4.032, 19.163], [9.618, 1.425, 23.466], [2.625, 6.675, 23.467], [4.676, 2.109, 18.51], [9.7, 1.263, 16.025], [7.974, 8.636, 19.455], [1.456, 6.728, 15.258], [6.123, 9.115, 23.414], [7.874, 1.106, 21.64], [4.373, 6.353, 21.647], [4.444, 6.657, 15.584], [9.621, -0.011, 21.94], [9.55, 1.157, 18.022], [6.122, 6.672, 23.466], [9.623, 6.674, 23.465], [4.379, 9.078, 21.454], [4.37, 3.826, 21.458], [2.623, -0.011, 21.939], [6.194, 7.666, 19.236], [6.058, 4.788, 19.755], [0.872, 1.101, 21.656], [4.428, 8.911, 19.335], [4.375, 7.822, 23.039], [9.55, 10.237, 19.778], [2.624, 9.116, 23.408], [7.873, 2.573, 23.035], [6.174, 0.83, 17.989], [4.365, 10.222, 17.789], [7.873, 3.83, 21.453], [6.128, 1.422, 23.464], [7.872, 7.823, 23.04], [9.622, 3.866, 23.41], [6.126, -0.014, 21.938], [2.283, 2.791, 19.095], [6.616, 4.031, 17.415], [5.902, 6.198, 17.759], [0.864, 0.798, 14.483], [2.387, 1.872, 16.213], [0.873, 2.574, 23.043], [0.896, 0.238, 18.092], [2.624, 5.236, 21.944], [9.618, 9.116, 23.411], [4.111, 7.453, 17.995], [9.652, 0.337, 13.458], [5.989, 6.804, 14.844], [10.114, 2.893, 18.686], [0.852, 4.036, 19.436], [1.116, 9.692, 15.431], [7.113, 1.021, 12.942], [1.617, 8.058, 17.703], [9.714, 6.29, 17.823], [5.474, 9.299, 12.889], [2.362, 4.439, 15.311], [6.436, 3.564, 15.708], [9.663, 7.75, 16.569], [6.565, 1.308, 16.167], [9.704, 5.034, 16.507], [0.848, 8.137, 16.077], [2.605, 6.52, 18.546], [4.682, 3.104, 15.411], [2.54, 5.087, 19.901], [1.04, 5.657, 18.174], [8.119, 8.58, 16.286], [10.126, 5.968, 13.374], [3.041, 6.094, 14.801], [6.788, 7.421, 16.347]]}, "run_times": ["melt and quench of 2 cells with the learned potential PET-MAD, 64 runs (166 atoms): 2,394 to 5,449 s each on 4 vCPUs (AMD EPYC, Intel Xeon).", "r²SCAN relaxation, 128 runs (166 atoms): 111 to 646 s each on 16 vCPUs (AMD EPYC, Intel Xeon).", "HSE06 single point, 4 runs (166 atoms): 408 to 1,117 s each on 16 vCPUs (AMD EPYC, Intel Xeon)."]}